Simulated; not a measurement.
{"formula": "Pb2O(SO4)", "space_group": "C2/m", "property": "Raman spectrum", "method": {"name": "harmonic modes at Γ, from force constants, Born charges and Raman tensors by perturbation theory in r²SCAN, with Placzek's formula for a powder's areas at 532 nm and 300 K, off resonance", "program": "The DFT code, with our own scripts for the modes, their symmetries and their areas", "known_error": "In our tests on 40 insulators, half of 110 measured Raman lines were met within 1.4%, and nine in ten within 7%; the line of largest area was the one that is measured strongest in 8 of 10 crystals (whose spectra we took from memory), and no efficiency was set against a measured one."}, "notes": ["Strongest means of largest area. Widths aren't calculated, and a narrow line may stand taller.", "Only a few kinds of bond are examined in naming a mode's motion, so it may also stretch others.", "The vibrations are calculated without spin–orbit coupling, which can shift them with such heavy atoms.", "The remaining notes are on the crystal's structure and ground state.", "The gap in r²SCAN is typically 20 to 30% too narrow, by our tests.", "With spin–orbit coupling a gap in r²SCAN is usually too narrow, so it needn't be nearer the real one than the gap without."], "caution": "Some of these results are doubtful; see the notes after them.", "values": {"lines_allowed_by_symmetry": 24, "strongest_line_cm-1": 151, "strongest_line_percent_of_area": 28, "strongest_line_efficiency_1e-9_per_cm_per_sr": 200, "total_efficiency_1e-9_per_cm_per_sr": 740, "lines": [{"frequency_cm-1": 36, "symmetry": "Ag", "area_percent_of_strongest": null, "kinetic_energy_and_motion": "Pb 88%"}, {"frequency_cm-1": 56, "symmetry": "Bg", "area_percent_of_strongest": 10, "kinetic_energy_and_motion": "Pb 84%, O 15%"}, {"frequency_cm-1": 59, "symmetry": "Bg", "area_percent_of_strongest": 3, "kinetic_energy_and_motion": "Pb 76%, O 18%"}, {"frequency_cm-1": 68, "symmetry": "Ag", "area_percent_of_strongest": 15, "kinetic_energy_and_motion": "Pb 71%, O 20%"}, {"frequency_cm-1": 83, "symmetry": "Ag", "area_percent_of_strongest": 8, "kinetic_energy_and_motion": "O 49%, Pb 42%"}, {"frequency_cm-1": 90, "symmetry": "Bg", "area_percent_of_strongest": 4, "kinetic_energy_and_motion": "O 63%, Pb 28%"}, {"frequency_cm-1": 95, "symmetry": "Bg", "area_percent_of_strongest": 6, "kinetic_energy_and_motion": "O 79%, S 18%"}, {"frequency_cm-1": 105, "symmetry": "Ag", "area_percent_of_strongest": 17, "kinetic_energy_and_motion": "Pb 65%, O 28%"}, {"frequency_cm-1": 110, "symmetry": "Ag", "area_percent_of_strongest": 13, "kinetic_energy_and_motion": "O 74%, Pb 18%"}, {"frequency_cm-1": 112, "symmetry": "Bg", "area_percent_of_strongest": 4, "kinetic_energy_and_motion": "O 93%; turns SO₄ groups"}, {"frequency_cm-1": 129, "symmetry": "Ag", "area_percent_of_strongest": 6, "kinetic_energy_and_motion": "O 56%, S 27%, Pb 17%; shifts SO₄ groups"}, {"frequency_cm-1": 151, "symmetry": "Ag", "area_percent_of_strongest": 100, "kinetic_energy_and_motion": "Pb 98%"}, {"frequency_cm-1": 296, "symmetry": "Bg", "area_percent_of_strongest": 15, "kinetic_energy_and_motion": "O 99%; stretches Pb–O"}, {"frequency_cm-1": 347, "symmetry": "Bg", "area_percent_of_strongest": 15, "kinetic_energy_and_motion": "O 99%; stretches Pb–O"}, {"frequency_cm-1": 420, "symmetry": "Bg", "area_percent_of_strongest": 8, "kinetic_energy_and_motion": "O 100%; bends SO₄ groups"}, {"frequency_cm-1": 436, "symmetry": "Ag", "area_percent_of_strongest": 11, "kinetic_energy_and_motion": "O 100%; bends SO₄ groups"}, {"frequency_cm-1": 488, "symmetry": "Ag", "area_percent_of_strongest": 2, "kinetic_energy_and_motion": "O 99%; stretches Pb–O"}, {"frequency_cm-1": 586, "symmetry": "Bg", "area_percent_of_strongest": 1, "kinetic_energy_and_motion": "O 77%, S 23%; bends SO₄ groups"}, {"frequency_cm-1": 592, "symmetry": "Ag", "area_percent_of_strongest": 3, "kinetic_energy_and_motion": "O 75%, S 24%; bends SO₄ groups"}, {"frequency_cm-1": 610, "symmetry": "Ag", "area_percent_of_strongest": 1, "kinetic_energy_and_motion": "O 78%, S 22%; bends SO₄ groups"}, {"frequency_cm-1": 975, "symmetry": "Ag", "area_percent_of_strongest": 76, "kinetic_energy_and_motion": "O 100%; stretches S–O symmetrically"}, {"frequency_cm-1": 1058, "symmetry": "Ag", "area_percent_of_strongest": 17, "kinetic_energy_and_motion": "O 54%, S 46%; stretches S–O antisymmetrically"}, {"frequency_cm-1": 1068, "symmetry": "Bg", "area_percent_of_strongest": 6, "kinetic_energy_and_motion": "O 55%, S 45%; stretches S–O antisymmetrically"}, {"frequency_cm-1": 1075, "symmetry": "Ag", "area_percent_of_strongest": 20, "kinetic_energy_and_motion": "O 54%, S 45%; stretches S–O antisymmetrically"}], "optical_modes_by_where_symmetry_allows_them": {"Raman": "14Ag + 10Bg", "infrared": "8Au + 13Bu"}, "mean_electronic_permittivity": 3.81}, "structure": {"cell": {"a": 13.809, "b": 5.704, "c": 7.077, "beta": 115.48}, "sites": [["Pb", "4i", 0.0265, 0, 0.2723], ["Pb", "4i", 0.3538, 0, 0.8957], ["S", "4i", 0.3315, 0, 0.3418], ["O", "4g", 0, 0.2471, 0], ["O", "4i", 0.2146, 0, 0.2871], ["O", "4i", 0.3946, 0, 0.5722], ["O", "8j", 0.1429, 0.2882, 0.7504]], "relaxed_in": "r²SCAN", "starting_structure": "a measured one from the Crystallography Open Database"}, "ground_state": {"method": "r²SCAN", "program": "dft", "energy_above_hull_meV_per_atom": 0, "magnetic_order": "none"}, "notes_on_the_results": {"notes": ["Its lines under 50 cm⁻¹ aren't counted among the strongest, in the shares or in the efficiencies. They lie close to the laser's own line, and their areas go nearly as the inverse square of an unsure frequency. As calculated, and in percent of the strongest line above 50 cm⁻¹, the area is 30 at 36 cm⁻¹.", "The line at 975 cm⁻¹ is 76% as strong as the strongest, so the calculation's error could make them change places.", "In the vibration at 151 cm⁻¹, with the largest move of an atom taken as 0.1 Å, the first-order changes of length include +0.02 to +0.07 Å for Pb–O (2.29 to 2.58 Å long, and changing most at 2.29).", "For the three strongest lines above 50 cm⁻¹, the sites with at least 15% of the kinetic energy are: Pb1 (66%) and Pb2 (32%) in the Ag line at 151 cm⁻¹; O4 (48%), O2 (28%) and O3 (24%) in the Ag line at 975 cm⁻¹; S (45%) and O3 (40%) in the Ag line at 1075 cm⁻¹. An element's sites are numbered in the structure's order.", "A separate calculation of its harmonic spectrum, by frozen waves, found no imaginary mode at its own wavevectors."]}, "run_times": {"this_property": ["r²SCAN DFPT Γ-point phonons, permittivity and Born charges with their ground state (16 atoms, 48 k-points, further k-points of its own for the field's response): 25 s on 16 vCPUs (AMD EPYC).", "r²SCAN DFPT Raman tensors and χ⁽²⁾ with their ground state (16 atoms, 3×3×3 k-mesh, 4×4×4 k-mesh for the density and further k-points of its own for the field's response): 84 s on 16 vCPUs (Intel Xeon).", "Together these used 29 vCPU-minutes."]}}